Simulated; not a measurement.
{"formula": "Mn4Zn5", "space_group": "I4/mmm", "property": "Bader charges", "method": {"name": "r²SCAN, with Bader's analysis of the density", "program": "our DFT code", "known_error": "In our tests on over 100 crystals, our DFT code's and VASP's mean charges of an element differed by 0.01 e in the median, and by about 0.3 e at most, in perchlorates, where our DFT code's match a calculation with all the electrons."}, "notes": ["A Bader charge is not an oxidation state: in a salt it's usually smaller, and in an alloy it also counts how the atoms share the space.", "Our own script averages the atoms' charges, and gives any maximum of the density on a bond between two like atoms of a non-metal or metalloid to those atoms.", "Electrons between the atoms, as in an electride, count as an atom's unless the density has a maximum there.", "The remaining notes are on the crystal's structure and ground state.", "r²SCAN can give a metal moments that are too large, or that the real one lacks, and can choose the wrong order.", "r²SCAN's large moments on Mn made several metals' volumes over 5% too large in our tests."], "values": {"mean_charges_e": {"Mn": 0.28, "Zn": -0.22}, "mean_basin_volumes_Å3": {"Mn": 13.5, "Zn": 14.5}}, "structure": {"cell": {"a": 8.143, "c": 3.826}, "sites": [["Mn", "8i", 0.331, 0, 0], ["Zn", "2a", 0, 0, 0], ["Zn", "8h", 0.3348, 0.3348, 0]], "relaxed_in": "r²SCAN", "starting_structure": "a calculated one from the Alexandria database"}, "ground_state": {"method": "r²SCAN", "program": "our DFT code", "energy_above_hull_meV_per_atom": 20, "magnetic_order": "antiferromagnetic"}, "run_times": {"this_property": ["Our DFT code, r²SCAN single point with Bader charges (9 atoms, 648 k-points, spin-polarised): 32 s on 16 vCPUs (AMD EPYC)."]}}